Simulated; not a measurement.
{"series": "Ions by the loss of X from In(NHtBu)X2, in the gas", "what_changes": "the ligand X", "about": "These values are gathered from the members' own records, and the series may have further members that aren't given here. A pair of members is compared in the methods that have both. The methods disagree on it if two put it in opposite orders, each by more than any stated margin, and it's otherwise too close to tell if one is within that margin. Signs are counted likewise. A percentage is null where the mean size is within the margin. Agreement between methods doesn't show that they're right.", "quantities": [{"quantity": "the threshold at 0 K of dissociative attachment, with the electron on what is lost, in eV", "methods_and_checks": ["A threshold is the least energy that an electron has to bring for the parts at rest, with no barrier or resonance calculated, and a negative one means that the step gives out energy. Single points in PySCF, in a triple-zeta basis with diffuse functions (quadruple zeta for CCSD(T)), on ωB97X-D3(BJ) structures, with a shared spin–orbit shift and, unless the value is vertical, zero-point energy. A member may never have been made. Each ion has the lowest form that any start reached. Other isomers weren't searched for, and may lie lower. Thresholds of attachment aren't checked against measurements."], "members": [{"member": "e⁻ + InH2(NHtBu) → InH(NHtBu) + H⁻ (X = H)", "ωB97M-V": 2.32, "PBE0-D3(BJ)": 2.33, "r²SCAN-D4": 2.24, "B2GP-PLYP-D3(BJ)": 2.44, "CCSD(T)": 2.34}, {"member": "e⁻ + InMe2(NHtBu) → InMe(NHtBu) + CH3⁻ (X = Me)", "ωB97M-V": 2.72, "PBE0-D3(BJ)": 2.7, "r²SCAN-D4": 2.57, "B2GP-PLYP-D3(BJ)": 2.7}, {"member": "e⁻ + InCl2(NHtBu) → InCl(NHtBu) + Cl⁻ (X = Cl)", "ωB97M-V": 0.32, "PBE0-D3(BJ)": 0.26, "r²SCAN-D4": 0.18, "B2GP-PLYP-D3(BJ)": 0.29}], "agreement": {"margin": 0.05, "all methods": {"on_each_member's_sign": {"agree": 3, "disagree": 0}, "on_each_pair's_order": {"agree": 3, "disagree": 0}}, "PBE0-D3(BJ) against ωB97M-V": {"on_each_member's_sign": {"agree": 3, "disagree": 0}, "on_each_pair's_order": {"agree": 3, "disagree": 0}, "mean_difference": -0.0233, "mean_absolute_difference_as_percent_of_the_mean_size": 1.7, "mean_absolute_difference_in_changes_between_members_as_percent_of_their_mean_size": 2.9}, "r²SCAN-D4 against ωB97M-V": {"on_each_member's_sign": {"agree": 3, "disagree": 0}, "on_each_pair's_order": {"agree": 3, "disagree": 0}, "mean_difference": -0.123, "mean_absolute_difference_as_percent_of_the_mean_size": 6.9, "mean_absolute_difference_in_changes_between_members_as_percent_of_their_mean_size": 2.9}, "B2GP-PLYP-D3(BJ) against ωB97M-V": {"on_each_member's_sign": {"agree": 3, "disagree": 0}, "on_each_pair's_order": {"agree": 3, "disagree": 0}, "mean_difference": 0.0233, "mean_absolute_difference_as_percent_of_the_mean_size": 3.2, "mean_absolute_difference_in_changes_between_members_as_percent_of_their_mean_size": 6.3}}}, {"quantity": "the threshold at 0 K of dissociative ionisation, in eV", "methods_and_checks": ["A threshold is the least energy that an electron has to bring for the parts at rest, with no barrier or resonance calculated, and a negative one means that the step gives out energy. Single points in PySCF, in a triple-zeta basis with diffuse functions (quadruple zeta for CCSD(T)), on ωB97X-D3(BJ) structures, with a shared spin–orbit shift and, unless the value is vertical, zero-point energy. A member may never have been made. Each ion has the lowest form that any start reached. Other isomers weren't searched for, and may lie lower. The check that follows covers only the members that are marked as within it. On 16 measured thresholds of dissociative ionisation (of halomethanes, three hydrides and three carbonyls), ωB97M-V is off by a mean of 0.25 eV (2.1%), which passes the limit of 3% that was set beforehand, as do its trends."], "members": [{"member": "e⁻ + InH2(NHtBu) → InH(NHtBu)⁺ + H + 2 e⁻ (X = H)", "ωB97M-V": 9.26, "PBE0-D3(BJ)": 9.1, "r²SCAN-D4": 9.18, "B2GP-PLYP-D3(BJ)": 9.12, "CCSD(T)": 9.28}, {"member": "e⁻ + InMe2(NHtBu) → InMe(NHtBu)⁺ + CH3 + 2 e⁻ (X = Me)", "ωB97M-V": 8.61, "PBE0-D3(BJ)": 8.45, "r²SCAN-D4": 8.34, "B2GP-PLYP-D3(BJ)": 8.48}, {"member": "e⁻ + InCl2(NHtBu) → InCl(NHtBu)⁺ + Cl + 2 e⁻ (X = Cl)", "ωB97M-V": 10.83, "PBE0-D3(BJ)": 10.72, "r²SCAN-D4": 10.77, "B2GP-PLYP-D3(BJ)": 10.74}], "agreement": {"margin": 0.05, "all methods": {"on_each_member's_sign": {"agree": 3, "disagree": 0}, "on_each_pair's_order": {"agree": 3, "disagree": 0}}, "PBE0-D3(BJ) against ωB97M-V": {"on_each_member's_sign": {"agree": 3, "disagree": 0}, "on_each_pair's_order": {"agree": 3, "disagree": 0}, "mean_difference": -0.143, "mean_absolute_difference_as_percent_of_the_mean_size": 1.5, "mean_absolute_difference_in_changes_between_members_as_percent_of_their_mean_size": 2.3}, "r²SCAN-D4 against ωB97M-V": {"on_each_member's_sign": {"agree": 3, "disagree": 0}, "on_each_pair's_order": {"agree": 3, "disagree": 0}, "mean_difference": -0.137, "mean_absolute_difference_as_percent_of_the_mean_size": 1.4, "mean_absolute_difference_in_changes_between_members_as_percent_of_their_mean_size": 9.5}, "B2GP-PLYP-D3(BJ) against ωB97M-V": {"on_each_member's_sign": {"agree": 3, "disagree": 0}, "on_each_pair's_order": {"agree": 3, "disagree": 0}, "mean_difference": -0.12, "mean_absolute_difference_as_percent_of_the_mean_size": 1.3, "mean_absolute_difference_in_changes_between_members_as_percent_of_their_mean_size": 2.3}}}, {"quantity": "the threshold at 0 K of dissociative attachment, with the electron on what remains, in eV", "methods_and_checks": ["A threshold is the least energy that an electron has to bring for the parts at rest, with no barrier or resonance calculated, and a negative one means that the step gives out energy. Single points in PySCF, in a triple-zeta basis with diffuse functions (quadruple zeta for CCSD(T)), on ωB97X-D3(BJ) structures, with a shared spin–orbit shift and, unless the value is vertical, zero-point energy. A member may never have been made. Each ion has the lowest form that any start reached. Other isomers weren't searched for, and may lie lower. Thresholds of attachment aren't checked against measurements."], "members": [{"member": "e⁻ + InH2(NHtBu) → InH(NHtBu)⁻ + H (X = H)", "ωB97M-V": 1.47, "PBE0-D3(BJ)": 1.39, "r²SCAN-D4": 1.38, "B2GP-PLYP-D3(BJ)": 1.38, "CCSD(T)": 1.4}, {"member": "e⁻ + InMe2(NHtBu) → InMe(NHtBu)⁻ + CH3 (X = Me)", "ωB97M-V": 1.18, "PBE0-D3(BJ)": 1.13, "r²SCAN-D4": 0.91, "B2GP-PLYP-D3(BJ)": 1.09}, {"member": "e⁻ + InCl2(NHtBu) → InCl(NHtBu)⁻ + Cl (X = Cl)", "ωB97M-V": 1.28, "PBE0-D3(BJ)": 1.3, "r²SCAN-D4": 1.27, "B2GP-PLYP-D3(BJ)": 1.19}], "agreement": {"margin": 0.05, "all methods": {"on_each_member's_sign": {"agree": 3, "disagree": 0}, "on_each_pair's_order": {"agree": 3, "disagree": 0}}, "PBE0-D3(BJ) against ωB97M-V": {"on_each_member's_sign": {"agree": 3, "disagree": 0}, "on_each_pair's_order": {"agree": 3, "disagree": 0}, "mean_difference": -0.0367, "mean_absolute_difference_as_percent_of_the_mean_size": 3.8, "mean_absolute_difference_in_changes_between_members_as_percent_of_their_mean_size": 34.5}, "r²SCAN-D4 against ωB97M-V": {"on_each_member's_sign": {"agree": 3, "disagree": 0}, "on_each_pair's_order": {"agree": 3, "disagree": 0}, "mean_difference": -0.123, "mean_absolute_difference_as_percent_of_the_mean_size": 9.4, "mean_absolute_difference_in_changes_between_members_as_percent_of_their_mean_size": 89.7}, "B2GP-PLYP-D3(BJ) against ωB97M-V": {"on_each_member's_sign": {"agree": 3, "disagree": 0}, "on_each_pair's_order": {"agree": 3, "disagree": 0}, "mean_difference": -0.09, "mean_absolute_difference_as_percent_of_the_mean_size": 6.9, "mean_absolute_difference_in_changes_between_members_as_percent_of_their_mean_size": 0.0}}}]}